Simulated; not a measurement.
{"formula": "CsMgPO4", "space_group": "Pnma", "property": "band gap under pressure", "method": {"name": "r²SCAN, from cells of slightly less and more volume with the shape and atoms relaxed, at 0 K", "program": "dft", "known_error": "In our tests of r²SCAN on nine mostly stiff crystals without moments, the gap's dE/d ln V was on average 1.0 eV from the measured one and its dE/dP 7 meV per GPa, though a soft crystal's error per GPa can be many times that."}, "notes": ["The remaining notes are on the crystal's structure and ground state.", "The gap in r²SCAN is typically 20 to 30% too narrow, by our tests."], "caution": "Some of these results are doubtful; see the notes after them.", "values": {"gap_slope_with_pressure_meV_per_GPa": 159, "gap_slope_with_log_volume_eV": -5.53, "least_direct_gap_slope_with_log_volume_eV": -5.53, "hydrostatic_bulk_modulus_GPa": 34.8}, "structure": {"cell": {"a": 8.836, "b": 5.553, "c": 9.781}, "sites": [["Cs", "4c", 0.0005, 0.25, 0.2045], ["Mg", "4c", 0.1805, 0.25, 0.5816], ["P", "4c", 0.2923, 0.25, 0.918], ["O", "4c", 0.2366, 0.25, 0.7697], ["O", "4c", 0.4652, 0.25, 0.9213], ["O", "8d", 0.2306, 0.0247, 0.9915]], "relaxed_in": "r²SCAN", "starting_structure": "a measured one from the Crystallography Open Database"}, "ground_state": {"method": "r²SCAN", "program": "dft", "energy_above_hull_meV_per_atom": 0, "band_gap_eV": 5.28, "magnetic_order": "none"}, "notes_on_the_results": {"notes": ["With 2% less and more volume (steps of 0.02 in ln V), and the shape and atoms relaxed, the pressure changes by +0.71 and −0.69 GPa, which is a bulk modulus of 34.8 GPa. Each 1% of volume changes a by 0.73%, b by 0.13% and c by 0.15%.", "The r²SCAN gap changes by +108 meV when squeezed and by −113 meV when stretched, so dE/d ln V is −5.53 eV and dE/dP is 158.8 meV per GPa.", "The gap stays direct, so the least direct gap has nearly the same slope.", "Its elastic constants didn't settle whether the structure is mechanically stable, and these results are for it with its symmetry kept."]}, "run_times": {"this_property": ["r²SCAN relaxation in a fixed cell, 6 runs (28 atoms, 90 k-points): from 15 s (2 steps) to 36 s (6 steps) on 16 vCPUs (AMD EPYC), summing to 2.6 min.", "r²SCAN single point with band energies, 3 runs (28 atoms, 24 k-points, bands at 52 k-points): 13 to 15 s each on 16 vCPUs (AMD EPYC), summing to 43 s.", "Together these used 53 vCPU-minutes."]}}